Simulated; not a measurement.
{"formula": "Dy2O3", "space_group": "Ia-3", "property": "a dopant's or impurity's charge states, levels and formation energy", "of": {"defect": "interstitial Ag"}, "series": ["Guests between the atoms in Dy2O3 (Ia-3)", "Ag between the atoms in different crystals"], "results": {"r²SCAN": {"method": {"name": "r²SCAN supercell at one k-point, searched from several starting structures in PBEsol, corrected for its size, and set against HSE06's band edges, with the energies of the states that are stable or nearly so from a larger supercell of 160 atoms", "program": "VASP 6.6.1 for the supercells and the alignment of the band edges, and our DFT code for the host's permittivities, gap in HSE06 and competing phases, with our own scripts for the search, the relaxations and the size correction", "known_error": "As it's run here, against 10 measured levels of interstitials (all in Si or Ge), this method was 0.08 eV off on average, or 7% of the gap (18% at worst), where guessing mid-gap is 27% off. Any that it didn't find in the gap (2) count as at its edge. That passed our mark. As it's run here, against 33 measured levels of 4d and 5d metals on a site (21 in Si or Ge), this method was 0.18 eV off on average, or 14% of the gap (35% at worst), and mostly too high, where guessing mid-gap is 26% off. Any that it didn't find in the gap (5) count as at its edge. That passed our mark. The tests of the method as it's run here weren't blind: the calculation, and our rules for which values count, were refined after results on those cases had been seen, though nothing was fitted to them. Formation energies were checked only for 8 interstitial 3d metals in Si, and were 0.43 eV (16%) from measured ones on average, and mostly too low.", "formation_energies": "They are VASP's, all lowered by 0.20 eV, which is our DFT code's difference from it on single points at a charge of +1, each with its own elements. That is because VASP's PAW files here are lighter. For these runs in our DFT code, VASP's structures were stretched evenly by 0.67% in length, to its own lattice for this crystal. At a charge of −2 the shifted energy still lies about 0.15 eV above our DFT code's."}, "values": {"host_band_gap_in_HSE06_eV": 5.45, "stable_charges": [3, 2, 1, -1], "further_charges_may_be_stable": true, "transition_levels": [{"charges": "+3/+2", "above_valence_band_eV": 0.62, "below_conduction_band_eV": 4.83}, {"charges": "+2/+1", "above_valence_band_eV": 1.06, "below_conduction_band_eV": 4.39}, {"charges": "+1/-1", "above_valence_band_eV": 4.29, "below_conduction_band_eV": 1.17}], "formation_energy_with_fermi_level_at_valence_band_top_eV": {"+3": -1.24, "+2": -0.62, "+1": 0.44, "-1": 9.01}, "formation_energy_with_fermi_level_in_mid_gap_eV": 3.17, "growth_for_these_energies": {"favours_the_defect": "most", "chemical_potentials_from_elements_at_0_K_eV": {"Ag": 0.0}, "in_equilibrium_with": ["elemental Ag"]}, "unpaired_electrons": {"+3": 2, "+2": 1, "+1": 0, "-1": 0}}, "bader_charges": {"method": "Bader's partition of r²SCAN's density in our DFT code, on VASP's structures and spins, in units of e. They are usually much smaller than formal charges. For these runs in our DFT code, VASP's structures were stretched evenly by 0.67% in length, to its own lattice for this crystal.", "by_the_cell's_charge": {"+3": {"guest": 0.87, "nearest_neighbours": [{"element": "O", "count": 6, "mean_charge": -1.27, "in_the_perfect_crystal": -1.44}]}, "+2": {"guest": 0.7, "nearest_neighbours": [{"element": "O", "count": 6, "mean_charge": -1.34, "in_the_perfect_crystal": -1.44}]}, "+1": {"guest": 0.46, "nearest_neighbours": [{"element": "Dy", "count": 6, "mean_charge": 2.13, "in_the_perfect_crystal": 2.16}, {"element": "O", "count": 6, "mean_charge": -1.39, "in_the_perfect_crystal": -1.44}]}, "−1": {"guest": -0.5, "nearest_neighbours": [{"element": "Dy", "count": 2, "mean_charge": 2.01, "in_the_perfect_crystal": 2.17}, {"element": "O", "count": 2, "mean_charge": -1.39, "in_the_perfect_crystal": -1.44}]}, "−2": {"guest": -0.52, "nearest_neighbours": [{"element": "Dy", "count": 4, "mean_charge": 1.95, "in_the_perfect_crystal": 2.16}, {"element": "O", "count": 4, "mean_charge": -1.42, "in_the_perfect_crystal": -1.44}]}}}, "second_code": {"method": "Our DFT code repeated the stable states in r²SCAN as single points on VASP's structures and spins, with its own PAW files and its own energies of the elements. It then searched each for a lower electronic state, with the spin free and the atoms held. The structures, the band edges, any change in a larger supercell and any hydrogen-like estimate are taken from the first calculation, so those aren't checked. For these runs in our DFT code, VASP's structures were stretched evenly by 0.67% in length, to its own lattice for this crystal.", "levels_above_valence_band": {"(+3/+2)": {"VASP_eV": 0.62, "dft_eV": 0.62, "difference_as_percent_of_the_gap": -0.1}, "(+2/+1)": {"VASP_eV": 1.06, "dft_eV": 1.04, "difference_as_percent_of_the_gap": -0.4}, "(+1/−1)": {"VASP_eV": 4.29, "dft_eV": 4.25, "difference_as_percent_of_the_gap": -0.6}}, "formation_energy_from_the_elements_in_mid_gap": {"VASP_eV": 3.36, "dft_eV": 3.17, "difference_as_percent": -5.8}, "search_by_charge": {"+3": "It found no state more than 0.05 eV lower.", "+2": "It found no state more than 0.05 eV lower.", "+1": "It found no state more than 0.05 eV lower.", "−1": "It found no state more than 0.05 eV lower.", "−2": "It found no state more than 0.05 eV lower."}}, "g0w0": {"method": "Our DFT code ran G₀W₀ from r²SCAN, without spin–orbit coupling, on the host's own cell, with a k-mesh of 2×2×2, and on the defect's closed shells, with the supercell's 80 sites and one k-point. A closed shell's quasiparticle gives the level with the atoms held, and our own code corrects that for the cell's size, taking its charge as a point. VASP's energy of the relaxation that follows is added where an electron leaves, and subtracted where one arrives. A level that takes several electrons at once is the mean of its steps. These levels weren't converged in the cell's size or checked against measurements, and a d or f level can depend strongly on the functional from which G₀W₀ starts.", "host's_gap_eV": 5.9, "levels": {"(+2/+1)": {"r²SCAN's_level_as_percent_of_HSE06's_gap": 20, "G₀W₀'s_level_above_its_valence_band_eV": 0.82, "as_percent_of_its_gap": 14, "steps": [{"from_charge": 1, "to_charge": 2, "G₀W₀'s_level_with_the_atoms_held_eV": 0.19, "r²SCAN's_relaxation_energy_eV": 0.67, "change_in_a_larger_supercell_eV": -0.04}]}, "(+1/−1)": {"r²SCAN's_level_as_percent_of_HSE06's_gap": 79, "G₀W₀'s_level_above_its_valence_band_eV": 4.49, "as_percent_of_its_gap": 76, "steps": [{"from_charge": 1, "to_charge": 0, "G₀W₀'s_level_with_the_atoms_held_eV": 5.8, "r²SCAN's_relaxation_energy_eV": 0.66, "change_in_a_larger_supercell_eV": -0.03}, {"from_charge": -1, "to_charge": 0, "G₀W₀'s_level_with_the_atoms_held_eV": 2.8, "r²SCAN's_relaxation_energy_eV": 1.1, "change_in_a_larger_supercell_eV": -0.03}]}}}}, "HSE06": {"method": {"name": "HSE06 supercell at one k-point, with the atoms relaxed from where r²SCAN left them after a search in PBEsol, and corrected for its size, with r²SCAN's changes of energy in a larger supercell of 160 atoms", "program": "Our DFT code, after the semilocal runs in VASP 6.6.1, with our own scripts for the search, the relaxations and the size correction", "known_error": "As it's run here, against 9 measured levels of interstitials (all in Si or Ge), this method was 0.13 eV off on average, or 12% of the gap (28% at worst), where guessing mid-gap is 26% off. Any that it didn't find in the gap (2) count as at its edge. That missed our pass mark, since it lacked over a fifth of the levels. It gave no value for 1 more. As it's run here, against 33 measured levels of 4d and 5d metals on a site (21 in Si or Ge), this method was 0.12 eV off on average, or 10% of the gap (32% at worst), and mostly too high, where guessing mid-gap is 26% off. Any that it didn't find in the gap (6) count as at its edge. That passed our mark. The tests of the method as it's run here weren't blind: the calculation, and our rules for which values count, were refined after results on those cases had been seen, though nothing was fitted to them."}, "values": {"host_band_gap_eV": 5.46, "stable_charges": [3, 2, 1, -1], "further_charges_may_be_stable": true, "transition_levels": [{"charges": "+3/+2", "above_valence_band_eV": 0.33, "below_conduction_band_eV": 5.13}, {"charges": "+2/+1", "above_valence_band_eV": 0.79, "below_conduction_band_eV": 4.68}, {"charges": "+1/-1", "above_valence_band_eV": 4.38, "below_conduction_band_eV": 1.08}]}}, "DD-RSH-CAM": {"method": {"name": "DD-RSH-CAM supercell at one k-point, with the atoms relaxed from where r²SCAN left them after a search in PBEsol, and corrected for its size, with r²SCAN's changes of energy in a larger supercell of 160 atoms", "program": "Our DFT code, after the semilocal runs in VASP 6.6.1, with our own scripts for the search, the relaxations and the size correction", "known_error": "As it's run here, against 9 measured levels of interstitials (all in Si or Ge), this method was 0.23 eV off on average, or 20% of the gap (54% at worst), and mostly too high, where guessing mid-gap is 26% off. Any that it didn't find in the gap (2) count as at its edge. That missed our pass mark, since it lacked over a fifth of the levels. It gave no value for 1 more. As it's run here, against 31 measured levels of 4d and 5d metals on a site (21 in Si or Ge), this method was 0.17 eV off on average, or 13% of the gap (32% at worst), and mostly too high, where guessing mid-gap is 25% off. Any that it didn't find in the gap (6) count as at its edge. That passed our mark. It gave no value for 2 more. The tests of the method as it's run here weren't blind: the calculation, and our rules for which values count, were refined after results on those cases had been seen, though nothing was fitted to them."}, "values": {"host_band_gap_eV": 6.73, "stable_charges": [3, 2, 1, -1], "further_charges_may_be_stable": true, "transition_levels": [{"charges": "+3/+2", "above_valence_band_eV": 1.13, "below_conduction_band_eV": 5.59}, {"charges": "+2/+1", "above_valence_band_eV": 1.53, "below_conduction_band_eV": 5.2}, {"charges": "+1/-1", "above_valence_band_eV": 5.41, "below_conduction_band_eV": 1.32}]}}}, "agreement": "The functionals r²SCAN, HSE06 and DD-RSH-CAM agree that this defect can turn positive (a donor level) or negative (an acceptor level), and that it is stable at a charge of +3, +2, +1 and −1. A level counts here however deep it is, and needn't dope the crystal. Further charges may be stable in each. Of the levels that can be compared, (+3/+2) differs most: r²SCAN, HSE06 and DD-RSH-CAM put it 11%, 6% and 17% of the way up their gaps, and differ by 11% of the gap. These results aren't independent: the hybrids start from r²SCAN's structures and spins, or from each other's, and try no other charge, and r²SCAN takes HSE06's band edges.", "formation_energy_from_the_elements_in_mid_gap": {"about": "The guest comes from its element at 0 K, and any atom that it replaces returns to its own, so no compound limits their chemical potentials. The Fermi level is in the middle of HSE06's gap, and each method has its own lowest charge there. The elements have r²SCAN's structures and magnetic orders in each method, but for weak moments and moves worth under 0.05 eV, and any change that r²SCAN found in a larger supercell is added in each. Unless it's noted otherwise, the r²SCAN and rev-vdW-DF2 values are VASP's, shifted by our DFT code's difference from it on single points in r²SCAN. The HSE06 value comes from the same code and supercells as its levels, with no dispersion forces. The rev-vdW-DF2 value comes from single points in VASP on r²SCAN's structures and spins, at each charge within 0.5 eV of the lowest in r²SCAN. HSE06's and rev-vdW-DF2's formation energies haven't been checked against measurements.", "r²SCAN": {"program": "VASP, shifted towards our DFT code", "charge": 1, "energy_eV": 3.17}, "HSE06": {"no_value": "It isn't settled in this method."}, "rev-vdW-DF2": {"program": "VASP, shifted towards our DFT code", "charge": 1, "energy_eV": 3.14}, "agreement": {"on_the_sign": "they agree", "spread_eV": 0.03, "spread_as_percent_of_the_mean_size": 1}}, "explaining_quantities": {"about": "These are for the first supercell, and the charges that came out stable, except those whose energy is only an estimate. Each functional relaxes from the last one's structure, and stops once it's predicted to gain under 8 meV more (16 in r²SCAN, after its first step), so distances may be a few hundredths of an Å off its own minimum, or still the last one's. One k-point can split bonds that should be equal, by as much as 6% for a soft centre in a narrow gap, and so a splitting of that size doesn't show a real distortion. A guest's move off its site may be false too. Orbitals are Kohn–Sham ones at the supercell's one k-point, which misses the band edges, and count from that functional's own valence-band top with no correction for the cell's charge, so they aren't transition levels. The nearest atoms needn't all be bonded.", "host_band_edges_on_r²SCAN's_structure_with_the_mean_potentials_aligned": {"r²SCAN": {"valence_band_top_eV": 0.0, "conduction_band_bottom_eV": 4.52}, "HSE06": {"valence_band_top_eV": -0.75, "conduction_band_bottom_eV": 4.7}}, "host_static_permittivity_in_r²SCAN_principal_values": [12.7, 12.7, 12.7], "r²SCAN": {"moments_and_shares": "within VASP's atomic spheres", "by_charge": {"+3": {"nearest_atoms_Å": {"O": [2.23, 2.23, 2.24, 2.23, 2.24, 2.24]}, "largest_move_of_a_host_atom_Å": 0.21, "the_cell's_moment_μB": 2, "moment_on_the_guest_μB": 0.49, "highest_filled_orbital": {"eV": -0.14, "percent_on_the_guest": 5}, "lowest_empty_orbital": {"eV": 0.74, "percent_on_the_guest": 31}}, "+2": {"nearest_atoms_Å": {"O": [2.23, 2.23, 2.25, 2.25, 2.41, 2.42]}, "largest_move_of_a_host_atom_Å": 0.19, "the_cell's_moment_μB": 1, "moment_on_the_guest_μB": 0.3, "highest_filled_orbital": {"eV": 0.38, "percent_on_the_guest": 27}, "lowest_empty_orbital": {"eV": 0.92, "percent_on_the_guest": 36}}, "+1": {"no_atom_moved_in_this_functional": true, "nearest_atoms_Å": {"O": [2.37, 2.37, 2.37, 2.38, 2.38, 2.38], "Dy": [2.8, 2.8, 2.8, 2.81, 2.81, 2.81]}, "largest_move_of_a_host_atom_Å": 0.14, "the_cell's_moment_μB": 0, "highest_filled_orbital": {"eV": 0.58, "percent_on_the_guest": 35}, "lowest_empty_orbital": {"eV": 4.59, "percent_on_the_guest": 20}}, "-1": {"nearest_atoms_Å": {"O": [2.25, 2.28], "Dy": [2.6, 2.62]}, "largest_move_of_a_host_atom_Å": 2.32, "the_cell's_moment_μB": 0, "highest_filled_orbital": {"eV": 2.32, "percent_on_the_guest": 30}, "lowest_empty_orbital": {"eV": 4.78, "percent_on_the_guest": 8}}, "-2": {"is_settled": false, "nearest_atoms_Å": {"O": [2.45, 2.56, 2.7, 2.73], "Dy": [2.59, 2.64, 2.88, 2.92]}, "largest_move_of_a_host_atom_Å": 2.36, "the_cell's_moment_μB": 1, "moment_on_the_guest_μB": 0.01, "highest_filled_orbital": {"eV": 3.51, "percent_on_the_guest": 4}, "lowest_empty_orbital": {"eV": 4.73, "percent_on_the_guest": 4}}}}, "HSE06": {"moments_and_shares": "Hirshfeld's and Voronoi's, in our DFT code", "by_charge": {"+3": {"nearest_atoms_Å": {"O": [2.21, 2.21, 2.21, 2.21, 2.21, 2.21]}, "largest_move_of_a_host_atom_Å": 0.21, "the_cell's_moment_μB": 2, "moment_on_the_guest_μB": 0.55, "highest_filled_orbital": {"eV": -0.14, "percent_on_the_guest": 0}, "lowest_empty_orbital": {"eV": 1.76, "percent_on_the_guest": 29}}, "+2": {"nearest_atoms_Å": {"O": [2.21, 2.21, 2.22, 2.22, 2.41, 2.41]}, "largest_move_of_a_host_atom_Å": 0.18, "the_cell's_moment_μB": 1, "moment_on_the_guest_μB": 0.34, "highest_filled_orbital": {"eV": 0.33, "percent_on_the_guest": 20}, "lowest_empty_orbital": {"eV": 1.96, "percent_on_the_guest": 36}}, "+1": {"nearest_atoms_Å": {"O": [2.36, 2.36, 2.36, 2.37, 2.37, 2.37], "Dy": [2.8, 2.8, 2.8, 2.81, 2.81, 2.81]}, "largest_move_of_a_host_atom_Å": 0.14, "the_cell's_moment_μB": 0, "highest_filled_orbital": {"eV": 0.56, "percent_on_the_guest": 27}, "lowest_empty_orbital": {"eV": 5.63, "percent_on_the_guest": 10}}, "-1": {"nearest_atoms_Å": {"O": [2.23, 2.25], "Dy": [2.61, 2.61]}, "largest_move_of_a_host_atom_Å": 2.32, "the_cell's_moment_μB": 0, "highest_filled_orbital": {"eV": 2.81, "percent_on_the_guest": 38}, "lowest_empty_orbital": {"eV": 5.73, "percent_on_the_guest": 11}}, "-2": {"is_settled": false, "nearest_atoms_Å": {"O": [2.41, 2.52, 2.69, 2.72], "Dy": [2.61, 2.63, 2.9, 2.91]}, "largest_move_of_a_host_atom_Å": 2.37, "the_cell's_moment_μB": 1, "moment_on_the_guest_μB": 0.01, "highest_filled_orbital": {"eV": 4.09, "percent_on_the_guest": 5}, "lowest_empty_orbital": {"eV": 5.71, "percent_on_the_guest": 4}}}}, "DD-RSH-CAM": {"moments_and_shares": "Hirshfeld's and Voronoi's, in our DFT code", "by_charge": {"+3": {"nearest_atoms_Å": {"O": [2.2, 2.2, 2.2, 2.2, 2.2, 2.2]}, "largest_move_of_a_host_atom_Å": 0.2, "the_cell's_moment_μB": 2, "moment_on_the_guest_μB": 0.53, "highest_filled_orbital": {"eV": 0.11, "percent_on_the_guest": 2}, "lowest_empty_orbital": {"eV": 3.38, "percent_on_the_guest": 30}}, "+2": {"nearest_atoms_Å": {"O": [2.19, 2.19, 2.2, 2.2, 2.41, 2.41]}, "largest_move_of_a_host_atom_Å": 0.18, "the_cell's_moment_μB": 1, "moment_on_the_guest_μB": 0.36, "highest_filled_orbital": {"eV": 0.41, "percent_on_the_guest": 17}, "lowest_empty_orbital": {"eV": 3.67, "percent_on_the_guest": 39}}, "+1": {"nearest_atoms_Å": {"O": [2.35, 2.35, 2.35, 2.36, 2.36, 2.36], "Dy": [2.8, 2.8, 2.8, 2.81, 2.81, 2.81]}, "largest_move_of_a_host_atom_Å": 0.14, "the_cell's_moment_μB": 0, "highest_filled_orbital": {"eV": 0.54, "percent_on_the_guest": 23}, "lowest_empty_orbital": {"eV": 6.99, "percent_on_the_guest": 7}}, "-1": {"nearest_atoms_Å": {"O": [2.22, 2.24], "Dy": [2.61, 2.61]}, "largest_move_of_a_host_atom_Å": 2.33, "the_cell's_moment_μB": 0, "highest_filled_orbital": {"eV": 3.36, "percent_on_the_guest": 38}, "lowest_empty_orbital": {"eV": 7.08, "percent_on_the_guest": 10}}, "-2": {"is_settled": false, "nearest_atoms_Å": {"O": [2.39, 2.49, 2.68, 2.71], "Dy": [2.62, 2.63, 2.89, 2.91]}, "largest_move_of_a_host_atom_Å": 2.38, "the_cell's_moment_μB": 1, "moment_on_the_guest_μB": 0.01, "highest_filled_orbital": {"eV": 4.6, "percent_on_the_guest": 6}, "lowest_empty_orbital": {"eV": 7.04, "percent_on_the_guest": 4}}, "-3": {"is_settled": false, "nearest_atoms_Å": {"O": [2.38, 2.48, 2.75, 2.78], "Dy": [2.63, 2.64, 2.86, 2.9]}, "largest_move_of_a_host_atom_Å": 2.39, "the_cell's_moment_μB": 2, "moment_on_the_guest_μB": 0.1, "highest_filled_orbital": {"eV": 4.69, "percent_on_the_guest": 10}, "lowest_empty_orbital": {"eV": 7.03, "percent_on_the_guest": 8}}}}}, "structure": {"host": {"relaxed_in": "r²SCAN", "relaxed_by": "VASP 6.6.1", "cell": {"a": 10.599}, "sites": [["Dy", "8a", 0, 0, 0], ["Dy", "24d", 0.2823, 0, 0.25], ["O", "48e", 0.0986, 0.1412, 0.6295]], "starting_structure": "a calculated one from the Materials Project"}, "defect_in_r²SCAN": {"supercell_vectors_Å": [[0.0, 0.0, -10.599], [0.0, 10.599, 0.0], [10.599, 0.0, 0.0]], "the_16_nearest_atoms_from_the_guest_by_charge_Å": {"+3": [["O", -1.49, -1.08, -1.27], ["O", 1.49, 1.08, 1.27], ["O", -1.27, 1.49, 1.08], ["O", 1.08, 1.27, -1.49], ["O", -1.08, -1.27, 1.49], ["O", 1.27, -1.49, -1.08], ["Dy", 2.86, 0.02, -0.33], ["Dy", -0.33, -2.86, -0.02], ["Dy", -2.86, -0.02, 0.33], ["Dy", 0.33, 2.86, 0.02], ["Dy", -0.02, 0.33, 2.86], ["Dy", 0.02, -0.33, -2.86], ["O", -3.72, 1.14, -1.29], ["O", 3.72, -1.14, 1.29], ["O", -1.29, 3.72, -1.14], ["O", 1.29, -3.72, 1.14]], "+2": [["O", 1.08, 1.26, -1.49], ["O", -1.08, -1.26, 1.5], ["O", -1.25, 1.51, 1.09], ["O", 1.26, -1.52, -1.09], ["O", -1.63, -1.18, -1.33], ["O", 1.63, 1.18, 1.33], ["Dy", -0.04, -0.37, -2.82], ["Dy", 0.04, 0.37, 2.82], ["Dy", -2.82, -0.04, 0.31], ["Dy", 2.83, 0.04, -0.31], ["Dy", 0.37, 2.83, 0.04], ["Dy", -0.36, -2.83, -0.04], ["O", -1.28, 3.7, -1.14], ["O", 1.28, -3.7, 1.14], ["O", -1.15, 1.28, -3.72], ["O", 1.15, -1.28, 3.72]], "+1": [["O", 1.29, -1.6, -1.17], ["O", 1.61, 1.17, 1.29], ["O", -1.17, -1.29, 1.61], ["O", -1.62, -1.16, -1.3], ["O", -1.3, 1.62, 1.16], ["O", 1.16, 1.31, -1.62], ["Dy", -0.37, -2.78, -0.01], ["Dy", 2.78, 0.02, -0.37], ["Dy", -0.02, 0.37, 2.78], ["Dy", 0.01, -0.35, -2.79], ["Dy", -2.79, 0.0, 0.35], ["Dy", 0.35, 2.79, 0.0], ["O", 1.27, -3.7, 1.14], ["O", 3.7, -1.14, 1.27], ["O", 1.14, -1.26, 3.7], ["O", -3.71, 1.16, -1.28]], "-1": [["O", -1.92, 1.17, 0.1], ["O", 0.56, 1.11, -1.9], ["Dy", -0.95, -0.58, 2.35], ["Dy", 2.39, -0.47, -0.95], ["Dy", -0.66, -2.71, -0.76], ["Dy", -0.62, 2.76, -0.8], ["O", -2.19, -1.89, 0.73], ["O", 1.03, -1.91, -2.06], ["O", -1.92, -1.43, -2.21], ["O", 0.6, 0.8, 3.12], ["Dy", -3.29, -0.38, -0.69], ["O", 3.17, 1.1, 0.55], ["Dy", -0.29, -0.36, -3.38], ["O", 0.58, -1.88, 3.05], ["O", 1.0, 3.48, 0.6], ["Dy", 2.0, 2.21, 2.19]], "-2, not settled": [["O", 0.96, 1.9, 1.21], ["O", -1.87, -0.57, 1.65], ["Dy", -1.02, -2.37, -0.21], ["Dy", 2.44, 0.95, -0.27], ["O", 0.58, 1.96, -1.76], ["O", -2.27, -0.57, -1.4], ["Dy", -0.69, 0.38, -2.77], ["Dy", -0.65, 1.07, 2.64], ["O", -1.88, 2.29, 1.08], ["O", 0.53, -3.03, 1.25], ["Dy", -3.25, 0.64, 0.27], ["Dy", -0.27, 3.32, -0.12], ["O", 3.12, -0.51, 1.21], ["O", 0.55, -3.28, -1.36], ["Dy", 1.93, -1.9, 2.5], ["O", 0.5, -0.54, 3.66]]}}}, "notes": {"on all the methods": ["Charges from +3 to −3 were calculated, in a supercell of 80 atoms whose images lie 10.6 Å apart. There, at one mean-value k-point, away from Γ, VASP relaxed 199 defect structures with PBEsol, and then, with r²SCAN, the best at each charge that the defect held. A relaxation stops, often at its first step in the second functional, once it is predicted to gain under 4 meV more in the first or 8 meV in the second (16 after its first step), and that gain is counted. One that runs out of steps may have up to 50 meV left. The size correction (after Kumagai and Oba) uses a static permittivity of 12.7. Of the structures in PBEsol, 156 began from random places, at charges of +3, +2, +1, 0, −1, −2 and −3, and one of these came to no usable end. An earlier best structure at each such charge was also relaxed further in PBEsol, towards a tolerance of 0.2 meV. Where PBEsol left other forms near the best there, the lowest few were relaxed in r²SCAN too. Last, six in PBEsol began from the best structure of a nearby charge. That stage, with its finds carried to nearby charges, lowered the first supercell's own state by 0.86 eV at −1, 0.95 eV at −2 and 1.40 eV at −3.", "Only its likeliest places and some random ones were calculated, so a lower one may have been missed.", "A guest that takes a host atom's site, and leaves that atom between the others, can count as this defect too, but the search often misses such forms. The values aren't compared with those of the two as separate defects, which may cost less.", "At a charge of −1 and −2 it has pushed one O so far that it may have taken that atom's site, and left that atom as the interstitial. The two may then cost less apart.", "Only the nearest neighbours are listed, so longer bonds may be left out.", "Every value leaves out spin–orbit coupling, which in r²SCAN narrows the host's gap by 0.02 eV (0%).", "The host was relaxed with its symmetry kept. On a coarser k-mesh that both codes took, VASP's gap with the supercell's PAW files differs from our DFT code's in HSE06 by +0.041 eV (+0.7%), and in DD-RSH-CAM by +0.044 eV (+0.7%). The conduction-band bottom is set by our DFT code's gap, so depths below it from VASP's cells would change by as much against VASP's own.", "DD-RSH-CAM's share of exact exchange comes from the electronic permittivity in r²SCAN, and wasn't made self-consistent. Fitted to the screening in the random-phase approximation on r²SCAN's bands, its inverse range is 1.41 Å⁻¹.", "The search can still miss a lower structure. In 91 settled defects of a random sample, twelve further random starting structures at each charge that they held lowered the least energy at some Fermi level by over 0.1 eV in 11, in r²SCAN's first supercell. The median of those falls was 0.4 eV (17% of the gap), and the largest 1.9 eV. Counting unstable charges too, 27 of 424 states fell by over 0.1 eV. This record's search had one more round than was tested there, and how often that still misses a structure wasn't measured.", "Our DFT code ran the hybrids, and any G₀W₀, on VASP's lattice, where its own r²SCAN has this crystal under a pressure of 3.3 GPa. ", "To scale any error here, 0.1 eV is 1.8% of this crystal's gap in HSE06. The tests and other runs of ours that the methods' notes cite mostly used earlier builds of the programs."], "on r²SCAN": ["Aligned by the mean electrostatic potential, HSE06's valence-band top lies 0.75 eV below r²SCAN's, and its conduction-band bottom 0.18 eV above r²SCAN's, whose gap is 4.52 eV with the supercell's settings. The 4f electrons of Dy are held in the core, so any band edge, level or trapping that they would bring is left out. Unless it is said below, a deep level stays put while those edges move, so its depth changes by that edge's shift.", "With r²SCAN, VASP also relaxed the states that are stable or nearly so in a larger supercell, of 160 atoms whose images lie 15.0 Å apart, and corrected them likewise. That changed their energies by +0.08 eV at +3, +0.03 eV at +2, 0.00 eV at +1, −0.03 eV at 0, −0.04 eV at 0 with the electron trapped, −0.06 eV at −1, −0.11 eV at −2 and −0.11 eV at −3. The results include those changes, while the structures and the relaxation that follows a capture are the first cell's. Any other charge takes the change of the nearest one that was repeated without a trapped carrier. Counting from the valence-band top, the first cell alone gave (+3/+2) at 0.67 eV; (+2/+1) at 1.10 eV; (+1/−1) at 4.31 eV; (−1/−2) at 5.38 eV. Not all of that is settled.", "The level (+1/−1) takes more than one electron at once, but there the charge 0 lies 0.07 eV higher with its electron self-trapped (and its self-interaction taken out), so near that a negative U isn't shown.", "At a charge of +1, it has 6 O at 2.37 Å and 6 Dy at 2.80 Å. At a charge of +2, with one unpaired electron and 82% of the atoms' spin on one Ag and four O, it has 6 O at 2.23 to 2.42 Å. At a charge of +3, with two unpaired electrons and 83% of the atoms' spin on one Ag and six O, it has 6 O at 2.23 Å. At a charge of −1, it has 2 O at 2.27 Å and 2 Dy at 2.61 Å, and one O atom has moved 2.3 Å away from it. At a charge of −2, with one unpaired electron and 51% of the atoms' spin on two Dy, it has 4 O at 2.45 to 2.73 Å and 4 Dy at 2.59 to 2.92 Å, and one O atom has moved 2.4 Å away from it.", "The following capture's numbers are only for information, and aren't settled, since one of its two states is never stable. At a charge of 0 the defect can capture a hole from the valence-band top, which frees 4.35 eV. The atoms then move, by 2.5 amu^½ Å in mass-weighted distance, and give 1.02 eV to phonons, so the emission peaks at 3.34 eV. Of that relaxation, 0.30 eV is the correction for the cell's size, mostly for the ions' polarisation beyond it. The motion and its forces are only those within the cell. By the forces that set off that motion, the phonons' mean energy is 58 meV, and so the Huang–Rhys factor is 18. That makes the band 0.57 eV wide at half its height in the cold, and 0.63 eV at 300 K. The two states' parabolas cross 2.7 eV up, which is the classical barrier to capture without light. Any error in HSE06's gap passes into these energies. This capture is at the level (+1/0), 4.35 eV above the valence-band top and 1.10 eV below the conduction-band bottom. That isn't among the levels above, since the state at a charge of 0 misses being stable by 0.07 eV where it comes nearest. In that state the electron traps itself. 30% of its orbital is on one Ag, with 22% in all on three Dy and 18% in all on three O nearby. The Ag's 6 bonds to O, of 2.37 Å, lengthen by between 0.08 and 0.13 Å.", "Where Ag has a partly filled d or f shell, its levels are less sure, since r²SCAN misplaces such a shell.", "A charge more negative than −1 would be unusual for this defect, and isn't counted. Its last electrons may be trapped on the host's atoms beside it. Whether a charge more negative than −1 is stable isn't known, since that turns on an energy that this method can't give.", "These numbers aren't settled, and are only for information. With the Fermi level at the valence-band top, the formation energy came out at 14.34 eV at a charge of −2 and 19.87 eV at −3. Counted from the valence-band top, the runs put the level (−1/−2) at 5.32 eV.", "With the Fermi level at the valence-band top, the formation energy is 4.79 eV at a charge of 0. By these runs that charge is never stable.", "With the Fermi level less than 0.41 eV above the valence-band top its energy is below zero, so it would form until it had pushed the Fermi level back.", "The size correction reaches 1.7 eV in the first supercell, so the energy at a charge of +3 is less sure. The level (+3/+2) lies inside r²SCAN's own valence band, and would leave the gap if it moved with that edge to HSE06's. By this method, the last hole at a charge of +3 is bound hardly more deeply, if at all, than one that traps itself in the perfect crystal, which gains 0.48 eV with its self-interaction avoided. So it may belong or pass to the host, and that charge may not be stable. HSE06 often makes so wide a gap too narrow, by a few tenths of an eV or, in the widest, by over 2 eV, so levels may lie further from one edge or both than is given, and one just inside the true gap may be missed. The edges' error also passes into the formation energies of charged states, and of those with a shallow or localised carrier.", "The chemical potentials rest on energies at 0 K in r²SCAN, by our DFT code, of the elements, the host and any competing phases, each relaxed within its symmetry and searched for lower magnetic states in small cells. Those phases were picked from lists of known and predicted crystals by earlier calculations and learned potentials' estimates, so one may have been missed. Unmeasured cells that seem to be only the host with a little of the guest weren't counted.", "In our DFT code's runs too the 4f electrons of Dy were held in the core, which can put a potential that is counted from the metal some tenths of an eV off.", "No charge more positive than +3 was calculated, though it may reach one, so a level may be missing, and the formation energy too high."], "on HSE06": ["Our DFT code then relaxed the perfect cell and nine of the defect's structures in HSE06, on the same lattice. The perfect cell's atoms hardly moved. The valence-band top and the gap of 5.46 eV are HSE06's by our DFT code for the crystal's own cell, whose atoms were relaxed likewise, but on a k-mesh and with its symmetry kept. That widened the gap by 0.01 eV. The 4f electrons of Dy are held in the core, so any band edge, level or trapping that they would bring is left out.", "The study in r²SCAN has these doubts. A charge more negative than −1 would be unusual for this defect, and isn't counted. Its last electrons may be trapped on the host's atoms beside it. Whether a charge more negative than −1 is stable isn't known, since that turns on an energy that this method can't give. The hybrid started only from its structures, so a level beside a charge of −2 isn't settled here either.", "At each structure's end our DFT code searched for a lower electronic state, with the net spin free. The atoms were held in that search, so it can miss a state that is lower only once they have moved. For the states that count it found none more than 0.03 eV lower.", "With r²SCAN, VASP also relaxed the states that are stable or nearly so in a larger supercell, of 160 atoms whose images lie 15.0 Å apart, and corrected them likewise. That changed their energies by +0.08 eV at +3, +0.03 eV at +2, 0.00 eV at +1, −0.04 eV at 0, −0.06 eV at −1, −0.11 eV at −2 and −0.11 eV at −3. HSE06 wasn't run in that cell, and its energies at those charges are given the same changes. Any other charge takes the change of the nearest one that was repeated without a trapped carrier. Where its own electron is spread and not trapped, that state takes the change of the one without it.", "As the Fermi level rises through the gap, the defect's charge seems to go from +3 to +2, then +1, then −1, then −2. (+3/+2) lies 0.33 eV above the valence-band top and 5.13 eV below the conduction-band bottom. (+2/+1) lies 0.79 eV above the valence-band top and 4.68 eV below the conduction-band bottom. (+1/−1) lies 4.38 eV above the valence-band top and 1.08 eV below the conduction-band bottom. It takes more than one electron at once (negative U), and there the charge 0 lies 0.49 eV higher. (−1/−2) isn't settled, and came out 5.33 eV above the valence-band top and 0.14 eV below the conduction-band bottom.", "Counting from the valence-band top, the study from r²SCAN's energies, in HSE06's gap of 5.45 eV on r²SCAN's structure, has (+3/+2) at 0.62 eV; (+2/+1) at 1.07 eV; (+1/−1) at 4.29 eV; (−1/−2) at 5.32 eV. Not all of that study's levels are settled.", "At a charge of +1, it has 6 O at 2.37 Å and 6 Dy at 2.81 Å. At a charge of +2, with one unpaired electron and 89% of the atoms' spin on one Ag and four O, it has 6 O at 2.21 to 2.41 Å. At a charge of +3, with two unpaired electrons and 90% of the atoms' spin on one Ag and six O, it has 6 O at 2.21 Å. At a charge of −1, it has 2 O at 2.24 Å and 2 Dy at 2.61 Å, and one O atom has moved 2.3 Å away from it. At a charge of −2, with one unpaired electron and 71% of the atoms' spin on four Dy, it has 4 O at 2.41 to 2.72 Å and 4 Dy at 2.61 to 2.91 Å, and one O atom has moved 2.4 Å away from it.", "The defect's own relaxation in HSE06 gained 0.03 eV at +3, 0.02 eV at +2, 0.00 eV at +1, 0.04 eV at 0, 0.03 eV at −1, 0.03 eV at −2 and 0.03 eV at −3.", "The following capture's numbers are only for information, and aren't settled, since one of its two states isn't counted as stable. At a charge of −1 the defect can capture a hole from the valence-band top, which frees 3.89 eV. The atoms then rearrange, by 34.2 amu^½ Å in mass-weighted distance, and give 1.24 eV to phonons, so the emission peaks at 2.64 eV. Of that relaxation, 0.32 eV is the correction for the cell's size, mostly for the ions' polarisation beyond it. The motion and its forces are only those within the cell. An atom moves by 1.5 Å or more, even to the nearest copy of the final structure. Any error in HSE06's gap passes into these energies. So this capture's relaxation probably includes a step from one well to another, which one pair of parabolas doesn't describe, and no phonon energy, Huang–Rhys factor, barrier or width is given. This capture is at the level (0/−1), 3.89 eV above the valence-band top and 1.57 eV below the conduction-band bottom. That isn't among the levels above, since the state at a charge of 0 misses being stable by 0.49 eV where it comes nearest. In that state, with one unpaired electron, it has 6 O at 2.42 to 2.50 Å and 6 Dy at 2.72 to 2.82 Å.", "Where Ag has a partly filled d or f shell, its levels are less sure, since its starting structures and spins come from semilocal functionals, and a hybrid too can misplace such a shell. That near the conduction-band bottom, and at so high a charge, (−1/−2) may not lie in the gap at all, given the error of the correction for the cell's size.", "In the study in r²SCAN, the last hole at a charge of +3 is bound hardly more deeply, if at all, than one that traps itself in the perfect crystal, which gains 0.48 eV with its self-interaction avoided. So it may belong or pass to the host, and that charge may not be stable. HSE06 often makes so wide a gap too narrow, by a few tenths of an eV or, in the widest, by over 2 eV, so levels may lie further from one edge or both than is given, and one just inside the true gap may be missed."], "on DD-RSH-CAM": ["Our DFT code then relaxed the perfect cell and nine of the defect's structures in DD-RSH-CAM, on the same lattice. The perfect cell's atoms hardly moved. The valence-band top and the gap of 6.73 eV are DD-RSH-CAM's by our DFT code for the crystal's own cell, whose atoms were relaxed likewise, but on a k-mesh and with its symmetry kept. That narrowed the gap by 0.01 eV. The 4f electrons of Dy are held in the core, so any band edge, level or trapping that they would bring is left out. DD-RSH-CAM's share of exact exchange falls from 100% at short range to 25% at long range, which is the inverse of the crystal's electronic permittivity, and is half way between at 0.3 Å.", "The study in r²SCAN has these doubts. A charge more negative than −1 would be unusual for this defect, and isn't counted. Its last electrons may be trapped on the host's atoms beside it. Whether a charge more negative than −1 is stable isn't known, since that turns on an energy that this method can't give. The hybrid started only from its structures, so a level beside a charge of −2 isn't settled here either.", "At each structure's end our DFT code searched for a lower electronic state, with the net spin free. The atoms were held in that search, so it can miss a state that is lower only once they have moved. For the states that count it found none more than 0.03 eV lower.", "With r²SCAN, VASP also relaxed the states that are stable or nearly so in a larger supercell, of 160 atoms whose images lie 15.0 Å apart, and corrected them likewise. That changed their energies by +0.08 eV at +3, +0.03 eV at +2, 0.00 eV at +1, −0.04 eV at 0, −0.06 eV at −1, −0.11 eV at −2 and −0.11 eV at −3. DD-RSH-CAM wasn't run in that cell, and its energies at those charges are given the same changes. Any other charge takes the change of the nearest one that was repeated without a trapped carrier. Where its own electron is spread and not trapped, that state takes the change of the one without it.", "As the Fermi level rises through the gap, the defect's charge seems to go from +3 to +2, then +1, then −1, then −2, then −3. (+3/+2) lies 1.13 eV above the valence-band top and 5.59 eV below the conduction-band bottom. (+2/+1) lies 1.53 eV above the valence-band top and 5.20 eV below the conduction-band bottom. (+1/−1) lies 5.41 eV above the valence-band top and 1.32 eV below the conduction-band bottom. It takes more than one electron at once (negative U), and there the charge 0 lies 0.48 eV higher. (−1/−2) isn't settled, and came out 6.25 eV above the valence-band top and 0.47 eV below the conduction-band bottom. (−2/−3) isn't settled, and came out 6.46 eV above the valence-band top and 0.27 eV below the conduction-band bottom.", "Counting from the valence-band top, the study from r²SCAN's energies, in HSE06's gap of 5.5 eV, has (+3/+2) at 0.62 eV; (+2/+1) at 1.07 eV; (+1/−1) at 4.29 eV; (−1/−2) at 5.32 eV. That puts (+3/+2) 4.83 eV, (+2/+1) 4.39 eV, (+1/−1) 1.17 eV and (−1/−2) 0.13 eV below HSE06's conduction-band bottom. Not all of that study's levels are settled.", "At a charge of +1, it has 6 O at 2.36 Å and 6 Dy at 2.80 Å. At a charge of +2, with one unpaired electron and 88% of the atoms' spin on one Ag and four O, it has 6 O at 2.19 to 2.41 Å. At a charge of +3, with two unpaired electrons and 90% of the atoms' spin on one Ag and six O, it has 6 O at 2.20 Å. At a charge of −1, it has 2 O at 2.23 Å and 2 Dy at 2.61 Å, and one O atom has moved 2.3 Å away from it. At a charge of −2, with one unpaired electron and 71% of the atoms' spin on four Dy, it has 4 O at 2.39 to 2.71 Å and 4 Dy at 2.62 to 2.91 Å, and one O atom has moved 2.4 Å away from it.", "The defect's own relaxation in DD-RSH-CAM gained 0.06 eV at +3, 0.04 eV at +2, 0.01 eV at +1, 0.08 eV at 0, 0.03 eV at −1, 0.04 eV at −2 and 0.04 eV at −3.", "The following capture's numbers are only for information, and aren't settled, since one of its two states isn't counted as stable. At a charge of −1 the defect can capture a hole from the valence-band top, which frees 4.92 eV. The atoms then rearrange, by 34.3 amu^½ Å in mass-weighted distance, and give 1.33 eV to phonons, so the emission peaks at 3.59 eV. Of that relaxation, 0.32 eV is the correction for the cell's size, mostly for the ions' polarisation beyond it. The motion and its forces are only those within the cell. An atom moves by 1.5 Å or more, even to the nearest copy of the final structure. Any error in DD-RSH-CAM's gap passes into these energies. So this capture's relaxation probably includes a step from one well to another, which one pair of parabolas doesn't describe, and no phonon energy, Huang–Rhys factor, barrier or width is given. This capture is at the level (0/−1), 4.92 eV above the valence-band top and 1.80 eV below the conduction-band bottom. That isn't among the levels above, since the state at a charge of 0 misses being stable by 0.48 eV where it comes nearest. In that state, with one unpaired electron and 54% of the atoms' spin on one Ag and three Dy, it has 6 O at 2.39 to 2.49 Å and 6 Dy at 2.73 to 2.82 Å.", "Where Ag has a partly filled d or f shell, its levels are less sure, since its starting structures and spins come from semilocal functionals, and a hybrid too can misplace such a shell. That near the conduction-band bottom, and at so high a charge, (−2/−3) may not lie in the gap at all, given the error of the correction for the cell's size.", "In the study in r²SCAN, the last hole at a charge of +3 is bound hardly more deeply, if at all, than one that traps itself in the perfect crystal, which gains 0.48 eV with its self-interaction avoided. So it may belong or pass to the host, and that charge may not be stable. In our tests on oxides of Zn, Cd or main-group metals, DD-RSH-CAM's gap was usually wider than the measured one, in nine of them by 0.7 eV on average. So this gap may be too wide, and levels may lie nearer one edge or both than is given.", "No charge more positive than +3 was calculated, though it may reach one, so a level may be missing, and the formation energy too high."]}, "run_times": ["HSE06 single point, with a search for lower states, in our DFT code, 2 runs (80 to 81 atoms): 390 to 560 s each on 8 vCPUs (AMD EPYC).", "HSE06 relaxation, with a search for lower states, in our DFT code, 11 runs (80 to 81 atoms): 262 to 2,481 s each on 8 vCPUs (AMD EPYC, Intel Xeon).", "HSE06 band edges of the host in our DFT code (40 atoms): 62 s on 16 vCPUs (AMD EPYC).", "HSE06 relaxation of the host's own cell in our DFT code (40 atoms): 125 s on 8 vCPUs (AMD EPYC).", "HSE06 band edges of the host in our DFT code (40 atoms): 200 s on 8 vCPUs (Intel Xeon).", "DD-RSH-CAM single point, with a search for lower states, in our DFT code, 2 runs (80 to 81 atoms): 574 to 677 s each on 8 vCPUs (AMD EPYC).", "DD-RSH-CAM relaxation, with a search for lower states, in our DFT code, 11 runs (80 to 81 atoms): 232 to 8,877 s each on 8 vCPUs (AMD EPYC, Intel Xeon).", "DD-RSH-CAM band edges of the host in our DFT code (40 atoms): 78 s on 16 vCPUs (AMD EPYC).", "DD-RSH-CAM relaxation of the host's own cell in our DFT code (40 atoms): 244 s on 8 vCPUs (AMD EPYC).", "DD-RSH-CAM band edges of the host in our DFT code (40 atoms): 572 s on 8 vCPUs (Intel Xeon).", "HSE06 single point of a reference in our DFT code (1 atoms): 16 s on 8 vCPUs (AMD EPYC).", "r²SCAN single point, with a search for lower states, in our DFT code, 6 runs (80 to 81 atoms): 52 to 228 s each on 8 vCPUs (AMD EPYC, Intel Xeon).", "r²SCAN single point of a reference in our DFT code (1 atoms): 4 s on 8 vCPUs (AMD EPYC).", "G₀W₀ of the host in our DFT code (40 atoms): 27 s on 16 vCPUs (Intel Xeon).", "G₀W₀ of a doped supercell in our DFT code, 2 runs (81 atoms): 68 to 425 s each on 16 vCPUs (AMD EPYC)."]}